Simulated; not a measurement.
{"formula": "SrGeAs2", "space_group": "C2/c", "property": "relaxed structure and formation energy", "method": {"name": "r²SCAN+rVV10", "program": "dft"}, "notes": ["The hull is built from a list of measured and predicted phases of these elements, in the same method. Most of those were relaxed by a learned potential and then loosely by DFT, which in a few left the potential's cell as it was.", "A label such as Sr1 counts that element's sites, in the structure's order."], "caution": "Some of these results are doubtful; see the notes after them.", "values": {"formation_energy_eV_per_atom": -0.688, "energy_above_hull_meV_per_atom": 52, "cohesive_energy_eV_per_atom": 3.72, "band_gap_eV": 0.78, "gap_is_direct": false, "least_direct_gap_eV": 0.82, "density_g_per_cm3": 4.89, "volume_Å3_per_atom": 26.35, "magnetic_order": "none", "dimensions_of_bonding": 3, "is_polar": false, "nearest_neighbours_Å": {"Ge–As": 2.4, "Sr–As": 3.07}, "neighbours": {"Sr1": "7 As at 3.07 to 3.46 Å", "Sr2": "7 As at 3.17 to 3.39 Å", "Ge1 and Ge2": "4 As at 2.40 to 2.47 Å [GeAs₄ tetrahedron, angles 99 to 119°]", "As1, As2 and As5": "2 Ge at 2.40 to 2.47 Å (97 to 106° apart) and 4 Sr at 3.14 to 3.46 Å", "As3 and As4": "2 Ge at 2.43 to 2.45 Å (104 to 105° apart) and 3 Sr at 3.07 to 3.35 Å"}, "shortest_distances_of_other_pairs_Å": {"Sr–Ge": 3.53, "Ge–Ge": 3.68, "Sr–Sr": 3.87}, "lowest_mixture_of_other_formulas": [{"formula": "Sr3Ge2As4", "space_group": "P2_1/c", "share_of_atoms": 0.643, "formation_energy_eV_per_atom": -0.968, "structure_is_from": "the Materials Project"}, {"formula": "GeAs", "space_group": "C2/m", "share_of_atoms": 0.214, "formation_energy_eV_per_atom": -0.056, "structure_is_from": "the Materials Project"}, {"formula": "SrAs3", "space_group": "C2/m", "share_of_atoms": 0.143, "formation_energy_eV_per_atom": -0.746, "structure_is_from": "the Materials Project"}], "energy_above_that_mixture_meV_per_atom": 52}, "structure": {"cell": {"a": 10.929, "b": 10.863, "c": 14.434, "beta": 100.27}, "sites": [["Sr", "8f", 0.0176, 0.1708, 0.3935], ["Sr", "8f", 0.2079, 0.4514, 0.1232], ["Ge", "8f", 0.1027, 0.1881, 0.655], ["Ge", "8f", 0.1433, 0.4386, 0.8392], ["As", "4e", 0, 0.4102, 0.25], ["As", "4e", 0, 0.9449, 0.25], ["As", "8f", 0.0188, 0.3437, 0.9438], ["As", "8f", 0.1862, 0.0384, 0.5563], ["As", "8f", 0.2355, 0.1947, 0.2472]], "relaxed_in": "r²SCAN+rVV10", "before_relaxation": {"source": "a calculated one from the Alexandria database", "space_group": "C2/c", "cell": {"a": 11.131, "b": 11.014, "c": 14.557, "beta": 100.05}, "sites": [["Sr", "8f", 0.015, 0.1686, 0.394], ["Sr", "8f", 0.2099, 0.4508, 0.1261], ["Ge", "8f", 0.103, 0.1906, 0.6539], ["Ge", "8f", 0.1415, 0.4406, 0.8405], ["As", "4e", 0, 0.4062, 0.25], ["As", "4e", 0, 0.9426, 0.25], ["As", "8f", 0.0118, 0.352, 0.9456], ["As", "8f", 0.1839, 0.0359, 0.5559], ["As", "8f", 0.2359, 0.1935, 0.2457]]}}, "notes_on_the_results": {"notes": ["DFT reaches this structure both by itself and after a learned potential has taken the relaxation's first steps. No distortion of lower symmetry was looked for, except any that an order of spins or orbitals brings, so the crystal may be unstable against one.", "Through its 7 As, Sr1 shares faces with 3 Sr, edges with 3 Sr and 3 Ge, and corners with 2 Sr and 8 Ge. Through its 7 As, Sr2 shares faces with 2 Sr, edges with 3 Sr and 5 Ge, and corners with 6 Sr and 4 Ge. Through its 4 As, each Ge shares edges with 4 Sr, and corners with 6 Sr and 4 Ge (Ge–As–Ge 97 to 106°).", "The formation energy is relative to fcc Sr (ferromagnetic in r²SCAN+rVV10, unlike the real metal; the moments lower that metal by about 8 meV per Sr atom), diamond Ge and grey As.", "Another structure of this formula, one built by analogy in space group I-42d, lies 23 meV per atom above the crystal.", "No moments survive from a start with parallel spins.", "The band gap is indirect, from Γ to a point near k = (0.05, 0, 0.26). At their nearest, the two edges' k-points lie 0.13 Å⁻¹ apart. The least direct gap lies at a point near k = (0.01, 0, 0.12). Here k is in the reciprocal axes of the conventional cell.", "At its size, the gap in r²SCAN+rVV10 is typically 20 to 40% too narrow, by our tests, and can be under half the real one."], "on_the_method": {"known_error": "On compounds with a large volume per atom in our tests, it missed measured formation enthalpies by 0.06 eV per atom and volumes by 1.7% on average. Its competing phases and elements may have used any of our builds. Put on one zero, their energies agreed within 0.13 meV per atom in nine of ten, but about one magnetic run in fifty ended in another state."}}, "run_times": {"relaxation_and_ground_state": ["The learned potential PET-MAD, first guess at the structure, which DFT may not use (32 atoms): 14 s on 4 vCPUs (AMD EPYC).", "r²SCAN+rVV10 single point, 3 runs (32 atoms): from 13 s (12 k-points, spin-polarised) to 28 s (48 k-points) on 16 vCPUs (AMD EPYC), summing to 57 s.", "r²SCAN+rVV10 relaxation, 2 runs (32 atoms): 16 s (12 k-points, 5 steps) and 24 s (24 k-points, 6 steps) on 16 vCPUs (AMD EPYC).", "r²SCAN+rVV10 single point with band energies, 4 runs (32 atoms, 30 k-points): from 24 s (bands at 15 k-points) to 48 s (bands at 78 k-points) on 16 vCPUs (AMD EPYC), summing to 2.1 min.", "Together these used 60 vCPU-minutes."]}}